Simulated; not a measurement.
{"formula": "FePd12Ag3", "space_group": "P4/mmm", "property": "magnetic ground state among collinear orders", "method": {"name": "r²SCAN", "program": "dft", "known_error": "On metals of V to Ni other than oxides and halides in our tests, it told rightly whether a magnet has a net moment or is an antiferromagnet in 82 of 96, made strong magnets' net moments 14% too large on average, and gave moments to 13 of 22 that have no magnetic order. Its competing phases and elements may have used any of our builds. Put on one zero, their energies agreed within 0.13 meV per atom in nine of ten, but about one magnetic run in fifty ended in another state."}, "notes": ["The moments are spins alone, and a site's is that within a sphere whose radius is about 0.4 of its atom's shortest bond.", "A label such as Pd1 counts that element's sites, in the structure's order.", "Moments that are too large can reverse the polarisation's sign, as they do in iron.", "r²SCAN puts the magnetic metals Cr, Fe and Co too low in energy beside many of their compounds, so one that has been made can seem unstable, most of all where that element is among its competing phases.", "In our tests r²SCAN made most magnetic metals' net moments too large, a few by over half. A weak moment can be several times too large, and even a large one may not be real."], "caution": "Some of these results are doubtful; see the notes after them.", "values": {"magnetic_order": "ferromagnetic", "kind_of_order_is_decided_in_this_method": true, "net_moment_μB_per_formula_unit": 6.21, "magnetisation_T": 0.3, "site_moments_μB": {"Fe": 3.58, "Pd1": 0.34, "Pd2": 0.18, "Pd3": 0.21, "Pd4": 0.32, "Pd5": 0.17}, "spin_polarisation_at_fermi_level_percent": -41, "list_of_orders": [{"order": "spins opposed in none of the Fe–Fe pairs at 3.94 Å and all at 15.65 Å", "energy_meV_per_magnetic_atom": -22}, {"order": "parallel spins", "energy_meV_per_magnetic_atom": 0}, {"order": "spins opposed in half of the Fe–Fe pairs at 3.94 Å and all at 15.65 Å", "energy_meV_per_magnetic_atom": 135}, {"order": "spins opposed in half of the Fe–Fe pairs at 3.94 Å and none at 15.65 Å", "energy_meV_per_magnetic_atom": 136}, {"order": "spins opposed in all of the Fe–Fe pairs at 3.94 Å and all at 15.65 Å", "energy_meV_per_magnetic_atom": 171}]}, "structure": {"cell": {"a": 3.939, "c": 15.65}, "sites": [["Fe", "1a", 0, 0, 0], ["Pd", "1c", 0.5, 0.5, 0], ["Pd", "1d", 0.5, 0.5, 0.5], ["Pd", "2h", 0.5, 0.5, 0.2456], ["Pd", "4i", 0, 0.5, 0.1174], ["Pd", "4i", 0, 0.5, 0.3732], ["Ag", "1b", 0, 0, 0.5], ["Ag", "2g", 0, 0, 0.246]], "relaxed_in": "r²SCAN", "starting_structure": "a calculated one from the Alexandria database"}, "ground_state": {"method": "r²SCAN", "program": "dft", "energy_above_hull_meV_per_atom": 23}, "notes_on_the_results": {"notes": ["By their coarse meshes of k-points, the list's energies can be several meV off.", "The polarisation is averaged over about 0.1 eV, and is negative since it favours the minority spin.", "This is the lowest state found from eight collinear starts. The list's distances and energies, per Fe, are from rougher runs with fewer k-points, on the structure relaxed from parallel spins. With the full k-points, and relaxed only where that promised a gain, the best other state lies 9.5 meV per Fe higher. The list leaves out further states, from +174 up.", "The list's differences are far larger than the final runs', so its states probably have other fillings of the orbitals, and those differences aren't couplings of the spins."]}}